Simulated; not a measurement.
{"material": "amorphous SiO₂/largely crystalline HfO₂ with an oxide layer of 50% Al and 50% Ta", "family": "dipole layers between amorphous silica and largely crystalline hafnia", "design": {"dopant": "Ta", "codopant": "Al", "share": 50}, "added_cations_1e14_per_cm2": {"Al": 3.63, "Ta": 3.63}, "method": "Learned potentials made this structure. NEP89 quenched the two films, and PET-MAD relaxed them, and then, with every mass set to 25 u, melted the middle of the stack at 5000 K, held it at 3200 K for 4.5 ps, cooled it to 1400 K in 9 ps and then to 100 K, and relaxed it. r²SCAN at 500 eV (PAW, Γ point, dipole correction) then relaxed it for up to 12 steps, towards 0.12 eV/Å. Atoms tagged 0 stayed where the potentials put them, and those tagged 2 moved as one body. The undoped stacks' and crystalline oxides' values were calculated beforehand in the DFT code, with the same PAW files. A threshold shift is the vacuum step of a blank, which is the same stack with a layer of HfO₂, less this stack's.", "check_against_measurements": "This method missed its check: for six elements, differences between mean shifts were 0.32 V off, where 0.25 was allowed and predicting no change gives 0.44. That supports a large change's direction, and not its size. The other quantities are unchecked. Measured with Al alone, in other stacks: +40 mV for each 10¹⁴/cm² (Suarez-Segovia et al., IEEE Electron Device Letters), and +0.12 V for 0.56 nm of its oxide (Zheng et al., IEEE Transactions on Electron Devices, 2022).", "limits": "There is no silicon channel, gate metal or fixed charge, and the layer was put at the interface by hand. The potentials have no explicit long-range electrostatics. PET-MAD's energies favour large dipoles more than r²SCAN's do, so it probably exaggerates differences between layers. The slab's free faces can set its gap. The melt's height is fixed by an assumed volume for each oxide, which the added thickness mostly repeats.", "note": "This is one small glass. Its step scatters from glass to glass by 0.6 to 1.2 V, depending on the layer, so only the mean of many is a prediction. A state's shares are as the DFT code divides it among the atoms, and another division would give other shares.", "zero_of_the_shifts": "The blank only adds HfO₂ to HfO₂, which should shift nothing, yet its vacuum step lies 0.26 ± 0.05 V from that of the stack with no layer, for an unknown cause. So the zero of these shifts is unsure by about that much, and those from the blank were mostly more negative than the measured ones.", "threshold_shift_of_all_cells_V": {"mean": 0.101, "standard_error": 0.066, "cells": 125, "mean_from_the_stack_with_no_layer": 0.368}, "r2SCAN": {"vacuum_step_hafnia_less_silica_eV": -0.284, "slab_gap_eV": 4.12, "highest_filled_state_shares": {"O": 0.95, "Si": 0.0, "Hf": 0.05, "Al": 0.0, "Ta": 0.0}, "lowest_empty_state_shares": {"O": 0.38, "Si": 0.0, "Hf": 0.3, "Al": 0.01, "Ta": 0.31}, "threshold_shift_V": -0.667, "largest_force_left_eV_per_angstrom": 0.111, "dopants": {"Al": {"effective_coordination_number": 3.95, "oxygen_bond_angstrom": 1.768, "share_of_its_oxygens_on_Si": 0.47, "share_of_its_oxygens_on_Hf": 0.35}, "Ta": {"effective_coordination_number": 4.72, "oxygen_bond_angstrom": 1.923, "share_of_its_oxygens_on_Si": 0.05, "share_of_its_oxygens_on_Hf": 0.76}}, "Si_O_Si_bridges": 44, "oxygens_on_one_Si": 8, "O_O_bonds": 0}, "structure_from_the_learned_potentials": {"cell_angstrom": [10.5, 10.5, 29.0], "elements": "O O O O Si O O Si O O O Si O O Si O O Si O O O O O O O O O O Si O Si O Si O O Si O Si O O O O Si O Si O O Si O O Si Si Si O O Si O O O O O Si Si O Si Si O Si Si Si O O O O O O O O O O Hf Hf Hf Hf Hf O Hf O O Hf Hf O O O O O O O O Hf O O O Hf Hf O Hf O O Hf Hf O Hf O O Hf O O O O O O Hf O O Hf Hf Hf O O Hf Hf Hf O Hf O O O O O O O O O O Al O O O O Ta O O O O O Ta O O Ta Al O Al Al O O Ta O", "tags": "010000101011000010001100101101100111011101101010101010001111111000110110212121212221211122121222221122121221111222212111122112112111222211111221111111111111111111111111", "positions_angstrom": [[1.927, 1.31, 7.634], [8.427, 7.967, 13.198], [3.949, 4.829, 5.863], [0.362, 1.265, 5.513], [1.901, 1.433, 6.001], [4.692, 8.739, 5.378], [6.65, 6.269, 12.24], [2.369, 4.428, 5.992], [4.144, 2.31, 14.315], [0.579, 6.617, 7.436], [9.294, 5.846, 11.864], [5.484, 5.302, 11.715], [9.398, 4.539, 7.214], [5.057, 4.369, 8.063], [8.849, 8.543, 6.058], [2.846, 0.21, 5.486], [0.9, 9.347, 11.875], [0.757, 1.27, 8.75], [10.086, 7.746, 5.337], [2.122, 8.178, 5.858], [0.942, 1.461, 12.35], [9.003, 3.478, 10.686], [7.41, 8.107, 5.425], [7.438, 3.297, 8.439], [4.996, 2.429, 9.637], [5.612, 6.641, 6.672], [4.862, 7.905, 9.457], [2.363, 7.936, 10.192], [5.364, 5.053, 6.632], [7.609, 2.955, 13.184], [3.623, 3.411, 13.208], [6.166, 9.104, 7.497], [8.04, 3.655, 6.962], [0.767, 4.117, 11.77], [0.031, 5.223, 9.524], [8.822, 8.381, 9.279], [9.86, 1.13, 7.946], [0.159, 0.087, 12.6], [4.635, 0.775, 11.904], [1.036, 2.403, 9.864], [2.357, 2.89, 5.439], [8.25, 9.862, 9.725], [8.111, 6.966, 11.938], [6.804, 4.389, 6.151], [1.448, 2.691, 11.428], [1.598, 4.3, 7.448], [4.181, 8.411, 12.007], [5.981, 8.136, 6.189], [7.015, 1.424, 10.855], [1.528, 5.65, 5.238], [5.332, 1.149, 10.548], [9.491, 1.085, 6.358], [5.976, 3.596, 9.117], [8.904, 10.156, 5.907], [3.611, 9.394, 7.684], [0.962, 7.053, 5.919], [4.932, 4.315, 12.843], [10.335, 8.155, 9.766], [7.978, 7.449, 10.344], [1.11, 10.361, 9.511], [6.354, 4.261, 10.636], [7.829, 10.44, 11.183], [3.871, 7.581, 10.7], [8.875, 8.168, 7.632], [4.966, 9.235, 8.576], [0.256, 5.11, 7.952], [4.236, 5.996, 10.966], [9.996, 4.697, 10.961], [3.306, 9.262, 6.085], [1.109, 8.957, 10.311], [5.303, 10.457, 9.508], [8.444, 2.309, 6.138], [2.547, 6.561, 23.7], [2.8, 7.955, 19.578], [2.543, 1.312, 23.703], [8.16, 0.77, 14.953], [6.045, 9.001, 23.759], [8.243, 8.354, 18.663], [4.292, 1.351, 21.749], [2.204, 0.677, 15.244], [9.546, 5.19, 22.229], [4.295, 2.605, 23.333], [0.796, 7.853, 23.33], [8.377, 9.294, 14.782], [7.794, 7.854, 23.33], [10.094, 3.212, 14.321], [0.902, 6.443, 19.517], [9.371, 0.142, 20.092], [7.794, 1.354, 21.748], [0.795, 2.603, 23.331], [9.334, 4.279, 18.153], [2.546, 9.002, 23.762], [8.846, 2.904, 19.522], [0.797, 4.075, 21.942], [0.791, 1.353, 21.747], [2.546, 3.753, 23.76], [9.544, 6.558, 23.701], [7.792, 6.604, 21.746], [0.578, 5.796, 15.128], [9.686, 9.777, 18.373], [6.043, 6.56, 23.7], [9.545, 3.749, 23.754], [4.436, 8.967, 17.5], [2.548, 10.44, 22.234], [6.501, 9.332, 18.104], [6.045, 1.312, 23.703], [6.045, 5.19, 22.23], [3.141, 3.0, 19.397], [9.47, 5.731, 20.056], [7.597, 6.564, 19.6], [2.521, 9.52, 18.379], [7.795, 9.327, 21.943], [6.045, 10.44, 22.233], [9.546, 8.998, 23.754], [6.046, 3.752, 23.757], [4.311, 1.528, 19.578], [4.293, 6.602, 21.744], [7.88, 0.439, 18.023], [1.839, 3.288, 16.339], [2.606, 5.458, 20.08], [6.032, 5.473, 20.226], [4.295, 4.075, 21.943], [4.295, 7.852, 23.331], [3.02, 2.87, 11.777], [9.93, 8.757, 16.093], [7.796, 2.605, 23.331], [4.341, 6.702, 19.719], [5.804, 4.929, 16.682], [4.295, 9.325, 21.944], [0.866, 0.008, 17.411], [2.742, 4.35, 18.078], [4.248, 8.228, 15.664], [9.547, 10.44, 22.231], [0.799, 9.326, 21.944], [2.546, 5.19, 22.23], [7.795, 4.077, 21.942], [6.071, 0.028, 19.93], [9.833, 6.292, 17.548], [5.127, 6.482, 15.619], [5.958, 7.844, 19.341], [6.134, 2.481, 19.333], [9.546, 1.308, 23.703], [0.794, 6.601, 21.746], [7.008, 8.895, 16.168], [4.869, 9.474, 14.365], [7.612, 3.039, 11.516], [1.97, 6.348, 17.521], [2.101, 8.512, 15.918], [4.401, 5.586, 18.105], [6.77, 9.676, 12.091], [7.686, 1.497, 19.686], [3.758, 0.952, 17.566], [10.466, 10.144, 14.148], [2.823, 0.105, 19.965], [2.462, 4.221, 13.931], [4.338, 3.504, 16.816], [0.593, 7.046, 16.444], [9.182, 3.041, 16.704], [7.423, 5.304, 17.982], [8.38, 2.673, 14.919], [5.077, 9.732, 12.661], [9.147, 0.318, 12.016], [0.978, 9.987, 15.649], [1.002, 4.084, 14.837], [0.588, 8.345, 18.67], [0.76, 4.458, 18.661], [3.261, 2.004, 15.982], [6.952, 3.781, 15.58]]}, "structure_after_r2SCAN": {"cell_angstrom": [10.5, 10.5, 29.0], "elements": "O O O O Si O O Si O O O Si O O Si O O Si O O O O O O O O O O Si O Si O Si O O Si O Si O O O O Si O Si O O Si O O Si Si Si O O Si O O O O O Si Si O Si Si O Si Si Si O O O O O O O O O O Hf Hf Hf Hf Hf O Hf O O Hf Hf O O O O O O O O Hf O O O Hf Hf O Hf O O Hf Hf O Hf O O Hf O O O O O O Hf O O Hf Hf Hf O O Hf Hf Hf O Hf O O O O O O O O O O Al O O O O Ta O O O O O Ta O O Ta Al O Al Al O O Ta O", "tags": "010000101011000010001100101101100111011101101010101010001111111000110110212121212221211122121222221122121221111222212111122112112111222211111221111111111111111111111111", "positions_angstrom": [[1.927, 1.31, 7.634], [8.435, 7.957, 13.094], [3.949, 4.829, 5.863], [0.362, 1.265, 5.513], [1.901, 1.433, 6.001], [4.692, 8.739, 5.378], [6.644, 6.25, 12.206], [2.369, 4.428, 5.992], [4.173, 2.211, 14.194], [0.579, 6.617, 7.436], [9.276, 5.804, 11.836], [5.478, 5.284, 11.695], [9.398, 4.539, 7.214], [5.057, 4.369, 8.063], [8.849, 8.543, 6.058], [2.846, 0.21, 5.486], [0.919, 9.361, 11.871], [0.757, 1.27, 8.75], [10.086, 7.746, 5.337], [2.122, 8.178, 5.858], [0.988, 1.472, 12.307], [9.032, 3.453, 10.627], [7.41, 8.107, 5.425], [7.438, 3.297, 8.439], [4.983, 2.428, 9.601], [5.612, 6.641, 6.672], [4.862, 7.902, 9.448], [2.367, 7.945, 10.194], [5.364, 5.053, 6.632], [7.572, 2.957, 13.094], [3.646, 3.348, 13.144], [6.166, 9.104, 7.497], [8.04, 3.655, 6.962], [0.786, 4.123, 11.742], [0.042, 5.241, 9.517], [8.811, 8.368, 9.273], [9.86, 1.13, 7.946], [0.159, 0.123, 12.543], [4.605, 0.768, 11.852], [1.036, 2.423, 9.831], [2.357, 2.89, 5.439], [8.19, 9.825, 9.71], [8.105, 6.928, 11.884], [6.804, 4.389, 6.151], [1.473, 2.704, 11.386], [1.598, 4.3, 7.448], [4.222, 8.412, 11.99], [5.981, 8.136, 6.189], [7.005, 1.429, 10.798], [1.528, 5.65, 5.238], [5.324, 1.157, 10.516], [9.491, 1.085, 6.358], [5.972, 3.59, 9.104], [8.904, 10.156, 5.907], [3.611, 9.394, 7.684], [0.962, 7.053, 5.919], [4.936, 4.288, 12.812], [10.321, 8.173, 9.78], [7.965, 7.386, 10.283], [1.115, 10.363, 9.505], [6.354, 4.254, 10.606], [7.82, 10.461, 11.156], [3.876, 7.578, 10.696], [8.875, 8.168, 7.632], [4.966, 9.235, 8.576], [0.256, 5.11, 7.952], [4.231, 5.992, 10.957], [10.005, 4.678, 10.937], [3.306, 9.262, 6.085], [1.109, 8.962, 10.312], [5.312, 10.464, 9.481], [8.444, 2.309, 6.138], [2.468, 6.507, 23.518], [2.678, 7.898, 19.459], [2.464, 1.258, 23.521], [8.062, 0.757, 14.841], [5.965, 8.947, 23.577], [8.157, 8.311, 18.487], [4.212, 1.297, 21.567], [2.15, 0.65, 15.083], [9.466, 5.136, 22.047], [4.216, 2.551, 23.151], [0.717, 7.799, 23.149], [8.298, 9.285, 14.676], [7.714, 7.8, 23.149], [10.056, 3.162, 14.202], [0.836, 6.409, 19.362], [9.288, 0.082, 19.916], [7.715, 1.3, 21.566], [0.716, 2.549, 23.15], [9.257, 4.248, 18.017], [2.466, 8.948, 23.581], [8.782, 2.856, 19.374], [0.717, 4.021, 21.761], [0.712, 1.299, 21.565], [2.466, 3.699, 23.579], [9.464, 6.504, 23.519], [7.713, 6.55, 21.564], [0.571, 5.739, 14.957], [9.596, 9.733, 18.196], [5.964, 6.506, 23.519], [9.466, 3.695, 23.572], [4.343, 8.856, 17.371], [2.468, 10.386, 22.052], [6.409, 9.292, 17.974], [5.965, 1.258, 23.521], [5.965, 5.136, 22.048], [3.065, 2.944, 19.215], [9.389, 5.696, 19.868], [7.513, 6.533, 19.439], [2.428, 9.439, 18.234], [7.715, 9.273, 21.761], [5.966, 10.386, 22.051], [9.466, 8.944, 23.572], [5.966, 3.698, 23.576], [4.243, 1.486, 19.414], [4.213, 6.548, 21.562], [7.8, 0.4, 17.856], [1.776, 3.2, 16.228], [2.544, 5.404, 19.893], [5.941, 5.439, 20.042], [4.215, 4.021, 21.762], [4.215, 7.798, 23.149], [3.054, 2.88, 11.678], [9.858, 8.732, 15.945], [7.716, 2.551, 23.15], [4.262, 6.674, 19.55], [5.729, 4.909, 16.534], [4.216, 9.271, 21.762], [0.796, -0.019, 17.272], [2.668, 4.315, 17.921], [4.151, 8.176, 15.521], [9.467, 10.386, 22.049], [0.719, 9.272, 21.762], [2.466, 5.136, 22.049], [7.715, 4.022, 21.76], [5.998, -0.013, 19.758], [9.739, 6.235, 17.33], [5.073, 6.454, 15.439], [5.884, 7.823, 19.223], [6.062, 2.447, 19.181], [9.466, 1.254, 23.522], [0.715, 6.547, 21.564], [6.94, 8.856, 16.03], [4.806, 9.525, 14.345], [7.63, 3.033, 11.442], [1.898, 6.33, 17.353], [2.03, 8.494, 15.768], [4.323, 5.573, 17.922], [6.786, 9.74, 12.135], [7.614, 1.454, 19.52], [3.757, 0.889, 17.396], [10.389, 10.196, 14.071], [2.759, 0.051, 19.784], [2.466, 4.12, 13.873], [4.271, 3.485, 16.638], [0.515, 7.0, 16.271], [9.152, 2.979, 16.586], [7.351, 5.269, 17.823], [8.335, 2.646, 14.828], [5.069, 9.766, 12.658], [9.186, 0.375, 11.88], [0.924, 9.974, 15.529], [0.97, 4.011, 14.74], [0.496, 8.292, 18.494], [0.684, 4.452, 18.488], [3.23, 1.941, 15.847], [6.903, 3.739, 15.475]]}, "run_times": ["melt and quench of 2 cells with the learned potential PET-MAD, 64 runs (168 atoms): 2,241 to 5,120 s each on 4 vCPUs (AMD EPYC, Intel Xeon).", "r²SCAN relaxation, 128 runs (168 atoms): 85 to 1,260 s each on 16 vCPUs (AMD EPYC, Intel Xeon).", "HSE06 single point, 3 runs (168 atoms): 426 to 1,190 s each on 16 vCPUs (AMD EPYC, Intel Xeon)."]}